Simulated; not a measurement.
{"formula": "MgBr2", "space_group": "R-3m", "property": "relaxed structure and formation energy", "method": {"name": "r²SCAN+rVV10", "program": "dft", "known_error": "On layered crystals in our tests, it missed measured formation enthalpies by 0.08 eV per atom and volumes by 1.9% on average. Its competing phases and elements may have used any of our builds. Put on one zero, their energies agreed within 0.13 meV per atom in nine of ten, but about one magnetic run in fifty ended in another state."}, "notes": ["A learned potential took the relaxation's first steps, and DFT finished it. No distortion of lower symmetry was looked for, except any that an order of spins or orbitals brings, so the crystal may be unstable against one.", "The hull is built from a list of measured and predicted phases of these elements, in the same method. Most of those were relaxed by a learned potential and then loosely by DFT, which in a few left the potential's cell as it was.", "The formation energy is relative to hcp Mg and solid Br₂.", "The gap of a halide in r²SCAN+rVV10 is typically 25 to 35% too narrow, by our tests."], "values": {"formation_energy_eV_per_atom": -1.71, "energy_above_hull_meV_per_atom": 0, "cohesive_energy_eV_per_atom": 3.3, "band_gap_eV": 5.15, "gap_is_direct": true, "least_direct_gap_eV": 5.15, "density_g_per_cm3": 3.84, "volume_Å3_per_atom": 26.57, "magnetic_order": "none", "dimensions_of_bonding": 2, "is_polar": false, "nearest_neighbours_Å": {"Mg–Br": 2.67}, "neighbours": {"Mg": "6 Br at 2.67 Å [MgBr₆ octahedron]", "Br": "3 Mg at 2.67 Å"}, "shortest_distances_of_other_pairs_Å": {"Mg–Mg": 3.83}, "lowest_mixture_of_other_formulas": [{"formula": "MgBr4", "space_group": "Cc", "share_of_atoms": 0.833, "formation_energy_eV_per_atom": -0.938, "structure_is_from": "Alexandria"}, {"formula": "Mg", "share_of_atoms": 0.167}], "energy_above_that_mixture_meV_per_atom": -928}, "measured": ["Measured on MgBr2 (P-3m1): band gap 8.2 eV.", "Measured on MgBr2 (P-3m1): cohesive energy 3.12 eV per atom (heats of formation).", "Measured on MgBr2 (trigonal, P-3m1): density 3.72 g/cm³.", "Measured on MgBr2 (P-3m1): density 3.722 g/cm³ (observed density).", "Measured on MgBr2 (P-3m1): formation enthalpy -524.2 kJ/mol, or -1.811 eV/atom (powder, 298 K, solution calorimetry).", "Measured on MgBr2 (P-3m1): formation enthalpy -524.2 kJ/mol (powder, 298 K, solution calorimetry)."], "structure": {"cell": {"a": 3.829, "c": 18.839}, "sites": [["Mg", "3a", 0, 0, 0], ["Br", "6c", 0, 0, 0.2538]], "relaxed_in": "r²SCAN+rVV10", "before_relaxation": {"source": "a calculated one from the Alexandria database", "space_group": "R-3m", "cell": {"a": 3.873, "c": 21.457}, "sites": [["Mg", "3a", 0, 0, 0], ["Br", "6c", 0, 0, 0.2627]]}}, "notes_on_the_results": {"notes": ["Through its 6 Br, Mg shares edges with 6 Mg.", "The strongest bonds, judged by their lengths, form layers, and the shortest contact between those is Br–Br at 3.96 Å.", "Another structure of this formula, a measured one (COD 9009107) in space group P-3m1, is level with the crystal, and has nearly the same volume.", "The relaxed crystal is itself among the listed phases, one built by analogy with a form of MgCl₂.", "No moments survive from a start with parallel spins.", "The band gap is direct, at Γ."]}, "run_times": {"relaxation_and_ground_state": ["r²SCAN+rVV10 single point (3 atoms, 108 k-points, spin-polarised): 8 s on 4 vCPUs (Intel Xeon).", "r²SCAN+rVV10 relaxation, 2 runs (3 atoms): 7 s (500 k-points, 3 steps) and 8 s (108 k-points, 6 steps) on 4 vCPUs (Intel Xeon).", "r²SCAN+rVV10 single point with band energies, 2 runs (3 atoms, 108 k-points): 4 s (bands at 3 k-points) and 5 s (bands at 98 k-points) on 4 vCPUs (Intel Xeon).", "Together these used 2.1 vCPU-minutes."]}}